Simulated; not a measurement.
{"material": "amorphous SiO₂/largely crystalline HfO₂ with an oxide layer of 75% Sr and 25% B", "family": "dipole layers between amorphous silica and largely crystalline hafnia", "design": {"dopant": "B", "codopant": "Sr", "share": 75}, "added_cations_1e14_per_cm2": {"B": 1.81, "Sr": 5.44}, "method": "Learned potentials made this structure. NEP89 quenched the two films, and PET-MAD relaxed them, and then, with every mass set to 25 u, melted the middle of the stack at 5000 K, held it at 3200 K for 4.5 ps, cooled it to 1400 K in 9 ps and then to 100 K, and relaxed it. r²SCAN at 500 eV (PAW, Γ point, dipole correction) then relaxed it for up to 12 steps, towards 0.12 eV/Å. Atoms tagged 0 stayed where the potentials put them, and those tagged 2 moved as one body. The undoped stacks' and crystalline oxides' values were calculated beforehand in the DFT code, with the same PAW files. A threshold shift is the vacuum step of a blank, which is the same stack with a layer of HfO₂, less this stack's.", "check_against_measurements": "This method missed its check: for six elements, differences between mean shifts were 0.32 V off, where 0.25 was allowed and predicting no change gives 0.44. That supports a large change's direction, and not its size. The other quantities are unchecked. No measured shift was compared for B. Measured with Sr alone, in other stacks: the most negative of five caps of unknown dose (Kirsch et al., Applied Physics Letters, 2008), whose shifts were 0.25 to 0.6 V in size (Sivasubramani et al., VLSI Symposium 2007).", "limits": "There is no silicon channel, gate metal or fixed charge, and the layer was put at the interface by hand. The potentials have no explicit long-range electrostatics. PET-MAD's energies favour large dipoles more than r²SCAN's do, so it probably exaggerates differences between layers. The slab's free faces can set its gap. The melt's height is fixed by an assumed volume for each oxide, which the added thickness mostly repeats.", "note": "This is one small glass. Its step scatters from glass to glass by 0.6 to 1.2 V, depending on the layer, so only the mean of many is a prediction. A state's shares are as the DFT code divides it among the atoms, and another division would give other shares.", "zero_of_the_shifts": "The blank only adds HfO₂ to HfO₂, which should shift nothing, yet its vacuum step lies 0.26 ± 0.05 V from that of the stack with no layer, for an unknown cause. So the zero of these shifts is unsure by about that much, and those from the blank were mostly more negative than the measured ones.", "threshold_shift_of_all_cells_V": {"mean": -0.932, "standard_error": 0.089, "cells": 127, "mean_from_the_stack_with_no_layer": -0.661}, "r2SCAN": {"vacuum_step_hafnia_less_silica_eV": 0.798, "slab_gap_eV": 3.419, "highest_filled_state_shares": {"O": 0.94, "Si": 0.0, "Hf": 0.04, "Sr": 0.02, "B": 0.0}, "lowest_empty_state_shares": {"O": 0.68, "Si": 0.23, "Hf": 0.0, "Sr": 0.09, "B": 0.0}, "threshold_shift_V": -1.572, "largest_force_left_eV_per_angstrom": 0.103, "dopants": {"B": {"effective_coordination_number": 2.93, "oxygen_bond_angstrom": 1.378, "share_of_its_oxygens_on_Si": 0.17, "share_of_its_oxygens_on_Hf": 0.67}, "Sr": {"effective_coordination_number": 4.97, "oxygen_bond_angstrom": 2.529, "share_of_its_oxygens_on_Si": 0.62, "share_of_its_oxygens_on_Hf": 0.42}}, "Si_O_Si_bridges": 43, "oxygens_on_one_Si": 10, "O_O_bonds": 0}, "structure_from_the_learned_potentials": {"cell_angstrom": [10.5, 10.5, 29.0], "elements": "O O O O O O Si O O O O Si O Si O O O O O O Si Si O O O Si O O Si Si O O Si O O O Si Si O O O Si O Si O Si O O O O O Si Si Si O O Si Si O Si O Si O Si O O O Si O O O Si O O O Hf O O O Hf Hf Hf O O O Hf Hf O O O O O O O O O O O Hf O O Hf O Hf O Hf O O Hf Hf O O Hf O O Hf Hf Hf O O O O O Hf Hf Hf O O O O O O Hf O O O Hf Hf O O Hf Hf O O Sr Sr O O B Sr B Sr O O O O O Sr O Sr O", "tags": "10001101011011010100010001101011110100110100101110011000110110110010001012112222121121221212222111111221211221212112211222212111121221121112221211111111111111111", "positions_angstrom": [[0.973, 5.907, 12.705], [0.661, 9.747, 8.188], [6.392, 0.08, 5.923], [7.056, 6.276, 7.813], [9.179, 1.395, 11.995], [6.575, 4.451, 9.72], [3.548, 4.322, 8.435], [0.909, 0.05, 12.764], [1.014, 5.761, 5.565], [1.993, 9.227, 10.695], [8.699, 7.624, 12.708], [2.032, 4.522, 5.864], [3.568, 6.147, 12.289], [6.692, 9.35, 9.96], [0.21, 8.219, 6.07], [8.716, 2.197, 9.505], [8.786, 9.761, 6.913], [3.58, 5.27, 9.748], [6.623, 9.384, 8.337], [3.448, 2.837, 9.082], [7.683, 5.137, 8.744], [5.808, 9.785, 16.181], [4.848, 4.446, 7.466], [6.923, 8.059, 5.988], [3.56, 4.6, 5.212], [10.281, 6.125, 9.539], [4.836, 3.855, 11.575], [0.083, 6.417, 7.976], [1.553, 10.211, 9.473], [8.781, 2.547, 7.937], [7.736, 8.179, 10.352], [2.307, 3.882, 11.764], [2.218, 9.639, 12.274], [7.213, 0.146, 16.249], [0.452, 0.403, 5.81], [10.092, 3.787, 12.422], [10.4, 6.648, 6.366], [6.131, 1.59, 6.49], [0.707, 4.972, 10.176], [9.612, 9.638, 11.1], [1.228, 3.154, 5.415], [0.785, 4.528, 11.764], [7.602, 1.926, 7.05], [0.953, 1.858, 6.376], [10.364, 7.421, 10.475], [5.069, 4.354, 5.859], [8.749, 5.698, 9.783], [5.374, 9.181, 10.821], [6.994, 2.679, 11.564], [2.431, 1.623, 6.986], [10.278, 2.245, 7.43], [10.397, 0.429, 11.567], [8.048, 1.678, 10.866], [3.51, 1.493, 8.178], [5.62, 2.829, 5.538], [5.017, 1.381, 7.644], [9.106, 8.116, 11.262], [6.437, 4.222, 11.347], [8.871, 6.285, 5.88], [3.558, 4.808, 11.32], [0.775, 0.925, 10.26], [7.275, 6.494, 6.221], [6.884, 5.358, 12.327], [2.293, 6.655, 13.224], [2.263, 4.556, 7.476], [8.531, 4.134, 7.805], [7.159, 0.388, 10.453], [10.399, 9.663, 6.742], [6.222, 5.468, 5.466], [3.064, 0.186, 8.987], [2.13, 8.258, 13.127], [7.186, 9.444, 6.802], [5.798, 9.284, 17.82], [4.092, 10.244, 23.776], [5.833, 6.516, 18.152], [9.358, 8.12, 19.625], [9.328, 2.597, 21.774], [7.588, 7.804, 23.73], [7.594, 10.247, 23.778], [5.839, 3.845, 23.358], [5.983, 2.749, 19.735], [7.591, 1.186, 22.253], [2.384, 9.563, 18.033], [7.681, 1.41, 20.106], [4.09, 2.551, 23.725], [0.564, 0.194, 18.18], [4.094, 6.431, 22.252], [9.341, 0.067, 21.964], [2.348, 6.911, 18.071], [4.088, 4.994, 23.784], [0.603, 9.24, 19.803], [2.334, 2.591, 21.773], [0.594, 4.991, 23.788], [9.336, 7.845, 21.772], [5.843, 0.068, 21.961], [6.612, 3.93, 17.172], [0.616, 1.473, 19.961], [4.443, 0.253, 16.311], [2.276, 2.819, 19.664], [7.595, 6.699, 20.072], [9.427, 4.245, 18.028], [5.844, 9.096, 23.35], [5.837, 2.594, 21.77], [3.948, 5.628, 18.27], [7.589, 4.996, 23.788], [9.348, 2.874, 19.578], [4.533, 3.91, 19.15], [0.584, 2.549, 23.728], [9.338, 3.846, 23.362], [5.862, 7.959, 19.615], [5.843, 5.315, 21.968], [3.566, 5.008, 16.292], [7.591, 6.434, 22.258], [4.065, 6.666, 20.106], [9.334, 9.533, 18.091], [2.345, 9.093, 23.351], [0.595, 6.428, 22.256], [7.649, 0.17, 18.366], [0.616, 6.714, 20.088], [2.35, 7.84, 21.766], [7.584, 2.553, 23.731], [4.098, 7.802, 23.724], [9.342, 5.319, 21.976], [2.308, 8.149, 19.645], [4.091, 1.182, 22.25], [0.561, 5.436, 18.366], [0.647, 0.291, 16.216], [7.501, 9.206, 19.786], [2.56, 1.622, 18.07], [0.6, 7.799, 23.722], [2.307, 4.406, 18.488], [2.343, 5.313, 21.966], [9.342, 9.098, 23.356], [0.493, 3.98, 19.955], [7.556, 3.998, 19.715], [0.592, 10.24, 23.781], [7.731, 5.501, 18.214], [4.056, 0.209, 18.495], [4.056, 1.497, 20.173], [2.339, 0.065, 21.962], [0.59, 1.181, 22.255], [2.34, 3.845, 23.358], [9.374, 6.786, 18.128], [5.844, 7.844, 21.766], [9.144, 1.47, 15.438], [4.675, 2.756, 16.419], [9.242, 1.538, 18.001], [5.614, 8.758, 14.995], [7.367, 4.253, 16.028], [4.753, 1.074, 11.239], [2.355, 5.529, 15.842], [8.947, 5.4, 13.858], [7.659, 3.384, 15.042], [7.844, 5.551, 16.086], [3.491, 10.426, 12.753], [1.112, 5.285, 16.284], [5.826, 1.394, 18.272], [2.493, 9.437, 15.516], [4.158, 9.2, 19.854], [6.113, 7.706, 12.835], [2.551, 6.482, 14.792]]}, "structure_after_r2SCAN": {"cell_angstrom": [10.5, 10.5, 29.0], "elements": "O O O O O O Si O O O O Si O Si O O O O O O Si Si O O O Si O O Si Si O O Si O O O Si Si O O O Si O Si O Si O O O O O Si Si Si O O Si Si O Si O Si O Si O O O Si O O O Si O O O Hf O O O Hf Hf Hf O O O Hf Hf O O O O O O O O O O O Hf O O Hf O Hf O Hf O O Hf Hf O O Hf O O Hf Hf Hf O O O O O Hf Hf Hf O O O O O O Hf O O O Hf Hf O O Hf Hf O O Sr Sr O O B Sr B Sr O O O O O Sr O Sr O", "tags": "10001101011011010100010001101011110100110100101110011000110110110010001012112222121121221212222111111221211221212112211222212111121221121112221211111111111111111", "positions_angstrom": [[1.039, 5.791, 12.691], [0.661, 9.747, 8.188], [6.392, 0.08, 5.923], [7.056, 6.276, 7.813], [9.124, 1.335, 11.968], [6.574, 4.431, 9.688], [3.548, 4.322, 8.435], [0.812, 0.041, 12.712], [1.014, 5.761, 5.565], [1.969, 9.253, 10.696], [8.786, 7.685, 12.664], [2.032, 4.522, 5.864], [3.576, 6.196, 12.161], [6.656, 9.319, 9.955], [0.21, 8.219, 6.07], [8.687, 2.143, 9.485], [8.786, 9.761, 6.913], [3.628, 5.3, 9.707], [6.623, 9.384, 8.337], [3.448, 2.837, 9.082], [7.683, 5.137, 8.744], [6.228, 9.642, 15.954], [4.848, 4.446, 7.466], [6.923, 8.059, 5.988], [3.56, 4.6, 5.212], [10.299, 6.108, 9.535], [4.871, 3.889, 11.576], [0.083, 6.417, 7.976], [1.55, 10.226, 9.47], [8.781, 2.547, 7.937], [7.716, 8.159, 10.35], [2.39, 3.839, 11.68], [2.128, 9.62, 12.301], [7.666, -0.072, 15.954], [0.452, 0.403, 5.81], [10.186, 3.642, 12.268], [10.4, 6.648, 6.366], [6.131, 1.59, 6.49], [0.771, 4.976, 10.124], [9.623, 9.666, 10.887], [1.228, 3.154, 5.415], [0.865, 4.453, 11.689], [7.602, 1.926, 7.05], [0.953, 1.858, 6.376], [10.383, 7.412, 10.45], [5.069, 4.354, 5.859], [8.768, 5.672, 9.781], [5.325, 9.132, 10.786], [6.956, 2.634, 11.522], [2.431, 1.623, 6.986], [10.278, 2.245, 7.43], [10.366, 0.442, 11.477], [8.007, 1.63, 10.844], [3.51, 1.493, 8.178], [5.62, 2.829, 5.538], [5.017, 1.381, 7.644], [9.132, 8.151, 11.204], [6.468, 4.189, 11.315], [8.871, 6.285, 5.88], [3.601, 4.826, 11.269], [0.792, 0.977, 10.221], [7.275, 6.494, 6.221], [7.001, 5.306, 12.264], [2.328, 6.635, 13.16], [2.263, 4.556, 7.476], [8.531, 4.134, 7.805], [7.099, 0.351, 10.46], [10.399, 9.663, 6.742], [6.222, 5.468, 5.466], [3.064, 0.186, 8.987], [1.998, 8.209, 13.077], [7.186, 9.444, 6.802], [6.236, 9.124, 17.565], [4.586, 10.066, 23.5], [6.319, 6.363, 17.896], [9.822, 7.939, 19.364], [9.822, 2.419, 21.498], [8.082, 7.626, 23.454], [8.088, 10.068, 23.503], [6.333, 3.667, 23.082], [6.472, 2.588, 19.458], [8.085, 1.008, 21.977], [2.851, 9.454, 17.84], [8.174, 1.237, 19.821], [4.583, 2.373, 23.45], [0.983, 0.0, 17.929], [4.588, 6.253, 21.976], [9.835, -0.111, 21.689], [2.852, 6.802, 17.758], [4.582, 4.816, 23.508], [1.051, 9.061, 19.542], [2.828, 2.413, 21.497], [1.088, 4.813, 23.512], [9.83, 7.667, 21.497], [6.337, -0.11, 21.685], [7.031, 3.712, 16.99], [1.12, 1.304, 19.655], [4.893, 0.133, 16.074], [2.777, 2.667, 19.391], [8.076, 6.532, 19.81], [9.881, 4.051, 17.759], [6.338, 8.918, 23.075], [6.331, 2.416, 21.494], [4.432, 5.497, 18.011], [8.083, 4.818, 23.512], [9.828, 2.686, 19.308], [5.021, 3.749, 18.864], [1.078, 2.371, 23.453], [9.832, 3.668, 23.087], [6.33, 7.802, 19.36], [6.337, 5.137, 21.692], [4.007, 4.938, 15.995], [8.085, 6.256, 21.982], [4.534, 6.499, 19.825], [9.785, 9.329, 17.812], [2.839, 8.915, 23.075], [1.089, 6.25, 21.98], [8.115, -0.008, 18.095], [1.118, 6.542, 19.808], [2.844, 7.662, 21.49], [8.078, 2.375, 23.455], [4.592, 7.624, 23.448], [9.836, 5.141, 21.7], [2.779, 7.987, 19.385], [4.585, 1.004, 21.975], [1.011, 5.242, 18.12], [1.118, 0.076, 15.975], [7.965, 9.04, 19.515], [3.13, 1.541, 17.768], [1.093, 7.621, 23.447], [2.803, 4.296, 18.264], [2.836, 5.135, 21.69], [9.836, 8.92, 23.08], [0.968, 3.799, 19.677], [8.049, 3.829, 19.491], [1.086, 10.062, 23.506], [8.19, 5.32, 18.005], [4.541, 0.061, 18.271], [4.546, 1.34, 19.906], [2.833, -0.113, 21.686], [1.084, 1.003, 21.98], [2.834, 3.667, 23.082], [9.839, 6.593, 17.883], [6.338, 7.666, 21.49], [9.624, 1.288, 15.169], [4.988, 2.615, 16.252], [9.706, 1.344, 17.714], [5.873, 8.601, 14.807], [7.759, 4.033, 15.842], [4.732, 0.988, 11.326], [2.76, 5.419, 15.649], [9.079, 5.325, 13.696], [8.049, 3.199, 14.826], [8.208, 5.355, 15.893], [3.41, 10.373, 12.817], [1.544, 5.055, 16.065], [6.314, 1.215, 18.012], [2.988, 9.152, 15.421], [4.642, 9.036, 19.616], [6.225, 7.598, 12.726], [2.819, 6.485, 14.67]]}, "run_times": ["melt and quench of 2 cells with the learned potential PET-MAD, 64 runs (161 atoms): 2,542 to 6,473 s each on 4 vCPUs (AMD EPYC, Intel Xeon).", "r²SCAN relaxation, 127 runs (161 atoms): 115 to 875 s each on 16 vCPUs (AMD EPYC, Intel Xeon).", "HSE06 single point, 4 runs (161 atoms): 391 to 465 s each on 16 vCPUs (AMD EPYC)."]}